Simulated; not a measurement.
{"formula": "DyAu2Si2", "space_group": "I4/mmm", "property": "relaxed structure and formation energy", "method": {"name": "r²SCAN", "program": "our DFT code", "known_error": "On compounds of trivalent lanthanides with 4f in the core in our tests, it missed measured volumes by 1.5% and five formation enthalpies by 0.1 eV per atom on average. Its competing phases and elements may have used one too. Put on one zero, their energies agreed within 0.13 meV per atom in nine of ten, but about one magnetic run in fifty ended in another state."}, "notes": ["A learned potential took the relaxation's first steps, and DFT finished it. No distortion of lower symmetry was looked for, except any that an order of spins or orbitals brings, so the crystal may be unstable against one.", "The values with spin–orbit coupling rest on a further run, with no atom moved. All the others leave it out. The coupling's change in the states at the Fermi level is from a coarse mesh of k-points, which in our tests left it up to 0.06 per eV per atom off.", "The hull is built from a list of measured and predicted phases of these elements, in the same method. Most of those were relaxed by a learned potential and then loosely by DFT, which in a few left the potential's cell as it was.", "The states at the Fermi level are averaged over about 0.1 eV.", "Our list of phases has no other structure of this formula, so none was compared.", "Dy is calculated as trivalent, with its 4f electrons held in the core, so their moment and levels are left out. Its PAW file is pslibrary's, regenerated with an added f projector that was set by agreement with VASP.", "Its values with spin–orbit coupling are our DFT code's without it, plus the changes that VASP finds in r²SCAN, since our DFT code can't add it with our PAW files that hold 4f electrons in the core."], "values": {"formation_energy_eV_per_atom": -0.596, "energy_above_hull_meV_per_atom": 7, "band_gap_eV": 0.0, "states_at_fermi_level_per_eV_per_atom": 0.23, "unenhanced_sommerfeld_coefficient_mJ_per_K2_per_mol_of_atoms": 0.54, "density_g_per_cm3": 11.13, "volume_Å3_per_atom": 18.28, "magnetic_order_without_4f_moments": "none", "formation_energy_with_spin_orbit_eV_per_atom": -0.592, "band_gap_with_spin_orbit_eV": 0.0, "states_at_fermi_level_with_spin_orbit_per_eV_per_atom": 0.23, "dimensions_of_bonding": 3, "is_polar": false, "nearest_neighbours_Å": {"Si–Si": 2.29, "Au–Si": 2.54, "Dy–Si": 3.21}, "neighbours": {"Dy": "8 Si at 3.21 Å and 8 Au at 3.31 Å", "Au": "4 Si at 2.54 Å, 4 Au at 3.00 Å and 4 Dy at 3.31 Å", "Si": "1 Si at 2.29 Å, 4 Au at 2.54 Å and 4 Dy at 3.21 Å"}, "lowest_mixture_of_other_formulas": [{"formula": "Dy2Au6Si3", "space_group": "P-62m", "share_of_atoms": 0.44, "formation_energy_eV_per_atom": -0.58, "structure_is_from": "Alexandria"}, {"formula": "Dy3Au4Si4", "space_group": "Immm", "share_of_atoms": 0.44, "formation_energy_eV_per_atom": -0.789, "structure_is_from": "OQMD"}, {"formula": "Si", "share_of_atoms": 0.12}], "energy_above_that_mixture_meV_per_atom": 7}, "measured": ["Measured at an unlisted temperature: a = 4.218 Å and c = 10.150 Å (Proc.-Int. Conf. Magn. Rare-Earths Actinides, page 112, 1983; COD 1510391). The relaxed volume is 1.2% larger. In the measured cell, the relaxed fractional coordinates put every atom within 0.03 Å of its measured place.", "The measured magnetic order is antiferromagnetic, by magnetic measurements (Felner, Journal of Physics and Chemistry of Solids, 1975). The calculation holds the 4f electrons of Dy in the core, and so leaves out their moments.", "A real order can be non-collinear, or repeat over a longer distance than any of the few arrangements that are calculated.", "Measured: volume 18.06 Å³/atom (diffraction)."], "structure": {"cell": {"a": 4.24, "c": 10.166}, "sites": [["Dy", "2a", 0, 0, 0], ["Au", "4d", 0, 0.5, 0.25], ["Si", "4e", 0, 0, 0.3876]], "relaxed_in": "r²SCAN", "before_relaxation": {"source": "a measured one from the Crystallography Open Database", "space_group": "I4/mmm", "cell": {"a": 4.218, "c": 10.15}, "sites": [["Dy", "2a", 0, 0, 0], ["Au", "4d", 0, 0.5, 0.25], ["Si", "4e", 0, 0, 0.39]]}}, "notes_on_the_results": {"notes": ["The formation energy is relative to hcp Dy (with weak ferromagnetic 5d moments in r²SCAN; another order or stacking of that metal may lie slightly lower), fcc Au and diamond Si.", "The relaxed crystal is itself among the listed phases, one from the Materials Project, and the Materials Project or the COD lists a sample in its space group.", "Formation energies here have false steps from one lanthanide to the next. The energy above the hull mostly cancels these steps. These calculations overstate the lanthanides' contraction. In our r²SCAN tests against measured cells, insulators' volumes were typically 2% too large with Pr or Nd and 1 to 2% too small with Dy to Tm, against 0.5% too large with Y, La or Lu.", "No lower state came from starting with parallel spins."]}, "run_times": {"relaxation_and_ground_state": ["The learned potential PET-OMat, first guess at the structure, which DFT may not use (5 atoms): 8 s on 4 vCPUs (Intel Xeon).", "Our DFT code, r²SCAN single point, 5 runs (5 atoms): from 6 s (400 k-points, light settings) to 9 s (972 k-points) on 4 vCPUs (AMD EPYC), summing to 38 s.", "Our DFT code, r²SCAN relaxation (5 atoms, 400 k-points, 5 steps): 10 s on 4 vCPUs (AMD EPYC).", "Our DFT code, r²SCAN single point with band energies (5 atoms, 512 k-points, bands at 210 k-points): 10 s on 4 vCPUs (AMD EPYC)."]}}